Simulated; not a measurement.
{"formula": "RbAuI3", "space_group": "C2/m", "property": "formation and cohesive energy", "units": {"formation energy": "eV per atom", "cohesive energy": "eV per atom"}, "notes": ["The measured volume is a single paper's, mostly at room temperature, and other papers' can differ from it by 1 or 2%.", "These energies are for 0 K, without zero-point motion, and without spin–orbit coupling unless their method names it.", "The starting structure is a measured one from the Crystallography Open Database, with 10 atoms in the primitive cell.", "A method without structure_from relaxed the crystal itself. Its time sums all of its runs on this crystal, with any search of magnetic orders. A method with structure_from starts from that ground state, whose runs its time leaves out, and so does one with relaxed_again_from, which then relaxes the crystal by its own method. Runs on elements and free atoms, which many crystals share, are mostly left out too. Machines differ, so like runs' times can differ severalfold. K-points are counted before symmetry."], "caution": "Some of these results are doubtful; see the notes after them.", "calculated": {"the local density approximation": [{"method": "LDA", "program": "our DFT code", "notes": ["Its PAW files were made for PBE, and in tests two programs' LDA formation energies typically differed by 0.01 eV per atom, and by 0.02 in oxides."], "values": {"formation energy": -0.652}, "volume_above_measured_percent": -10.7, "vCPU_hours": 0.3, "longest_run": "Our DFT code, LDA relaxation (10 atoms, 48 k-points, 8 steps): 43 s on 4 vCPUs (Intel Xeon)"}], "GGAs": [{"method": "AM05", "program": "VASP 6.6.1", "values": {"formation energy": -0.646}, "volume_above_measured_percent": 4.1}, {"method": "BLYP", "program": "our DFT code", "caution": "Some of these results are doubtful; see the notes after them.", "values": {"formation energy": -0.751}, "volume_above_measured_percent": 30.2, "vCPU_hours": 0.3, "longest_run": "Our DFT code, BLYP relaxation (10 atoms, 48 k-points, 11 steps): 69 s on 4 vCPUs (Intel Xeon)"}, {"method": "PBE", "program": "VASP 6.6.1", "values": {"formation energy": -0.69}, "volume_above_measured_percent": 9.1}, {"method": "PBE", "program": "our DFT code", "values": {"formation energy": -0.69}, "volume_above_measured_percent": 9.0, "vCPU_hours": 0.28, "longest_run": "Our DFT code, PBE relaxation (10 atoms, 48 k-points, 8 steps): 50 s on 4 vCPUs (Intel Xeon)"}, {"method": "PBEsol", "program": "our DFT code", "values": {"formation energy": -0.656}, "volume_above_measured_percent": -4.5, "vCPU_hours": 0.3, "longest_run": "Our DFT code, PBEsol relaxation (10 atoms, 48 k-points, 8 steps): 45 s on 4 vCPUs (Intel Xeon)"}, {"method": "PBEsol", "program": "VASP 6.6.1", "values": {"formation energy": -0.655}, "volume_above_measured_percent": -4.3}, {"method": "revPBE", "program": "our DFT code", "caution": "Some of these results are doubtful; see the notes after them.", "values": {"formation energy": -0.703}, "volume_above_measured_percent": 33.4, "vCPU_hours": 0.35, "longest_run": "Our DFT code, revPBE relaxation (10 atoms, 48 k-points, 13 steps): 97 s on 4 vCPUs (Intel Xeon)"}, {"method": "RPBE", "program": "our DFT code", "caution": "Some of these results are doubtful; see the notes after them.", "values": {"formation energy": -0.715}, "volume_above_measured_percent": 37.3, "vCPU_hours": 0.34, "longest_run": "Our DFT code, RPBE relaxation (10 atoms, 48 k-points, 14 steps): 94 s on 4 vCPUs (Intel Xeon)"}], "GGAs with dispersion forces": [{"method": "BEEF-vdW", "program": "VASP 6.6.1", "values": {"formation energy": -0.711}, "volume_above_measured_percent": 12.9}, {"method": "optB86b-vdW", "program": "VASP 6.6.1", "values": {"formation energy": -0.669}, "volume_above_measured_percent": -2.9}, {"method": "optB88-vdW", "program": "VASP 6.6.1", "values": {"formation energy": -0.697}, "volume_above_measured_percent": -0.8}, {"method": "PBE+D3", "program": "our DFT code", "values": {"formation energy": -0.646}, "volume_above_measured_percent": -3.2, "vCPU_hours": 0.31, "longest_run": "Our DFT code, PBE+D3 relaxation (10 atoms, 48 k-points, 7 steps): 43 s on 4 vCPUs (Intel Xeon)"}, {"method": "rev-vdW-DF2", "program": "VASP 6.6.1", "values": {"formation energy": -0.665}, "volume_above_measured_percent": -2.1}, {"method": "revPBE+D3", "program": "our DFT code", "values": {"formation energy": -0.613}, "volume_above_measured_percent": -3.3, "vCPU_hours": 0.35, "longest_run": "Our DFT code, revPBE+D3 relaxation (10 atoms, 48 k-points, 8 steps): 49 s on 4 vCPUs (Intel Xeon)"}, {"method": "rVV10", "program": "VASP 6.6.1", "values": {"formation energy": -0.66}, "volume_above_measured_percent": 0.1}, {"method": "vdW-DF-cx", "program": "VASP 6.6.1", "values": {"formation energy": -0.653}, "volume_above_measured_percent": -3.8}, {"method": "vdW-DF2", "program": "VASP 6.6.1", "values": {"formation energy": -0.743}, "volume_above_measured_percent": 12.1}, {"method": "vdW-DF3-opt2", "program": "VASP 6.6.1", "values": {"formation energy": -0.661}, "volume_above_measured_percent": -3.6}], "meta-GGAs": [{"method": "LAK", "program": "VASP 6.6.1", "values": {"formation energy": -0.798}, "volume_above_measured_percent": 7.7}, {"method": "MS2", "program": "VASP 6.6.1", "values": {"formation energy": -0.687}, "volume_above_measured_percent": -0.4}, {"method": "revTPSS", "program": "VASP 6.6.1", "notes": ["In our tests this functional took one or more elements, which it isn't run on, to energies that seem too low by over 0.1 eV per atom. A compound could do the same."], "values": {"formation energy": -0.66}, "volume_above_measured_percent": 2.5}, {"method": "r²SCAN", "program": "our DFT code", "values": {"formation energy": -0.787, "cohesive energy": 2.37}, "volume_above_measured_percent": 3.2, "vCPU_hours": 0.38, "longest_run": "Our DFT code, r²SCAN single point with band energies (10 atoms, 60 k-points, bands at 17 k-points): 24 s on 4 vCPUs (Intel Xeon)"}, {"method": "r²SCAN", "program": "VASP 6.6.1", "values": {"formation energy": -0.788, "cohesive energy": 2.36}, "volume_above_measured_percent": 3.5}, {"method": "r²SCAN", "program": "ABINIT 10.8.3", "values": {"formation energy": -0.776}, "volume_above_measured_percent": 3.1}, {"method": "r²SCAN+D3", "program": "our DFT code", "values": {"formation energy": -0.762}, "volume_above_measured_percent": -1.3, "vCPU_hours": 0.42, "longest_run": "Our DFT code, r²SCAN+D3 relaxation (10 atoms, 100 k-points, 5 steps): 36 s on 16 vCPUs (Intel Xeon)"}, {"method": "r²SCAN+D4", "program": "our DFT code", "values": {"formation energy": -0.765}, "volume_above_measured_percent": -0.1, "vCPU_hours": 0.43, "longest_run": "Our DFT code, r²SCAN+D4 relaxation (10 atoms, 96 k-points, 5 steps): 35 s on 16 vCPUs (Intel Xeon)"}, {"method": "r²SCAN+rVV10", "program": "our DFT code", "values": {"formation energy": -0.753, "cohesive energy": 2.55}, "volume_above_measured_percent": -2.7, "vCPU_hours": 0.5, "longest_run": "Our DFT code, r²SCAN+rVV10 relaxation (10 atoms, 48 k-points, 9 steps): 25 s on 16 vCPUs (AMD EPYC)"}, {"method": "r²SCAN+rVV10, corrected for spin–orbit coupling", "program": "our DFT code", "structure_from": "r²SCAN+rVV10", "spin_orbit_shift_from": {"formation energy": "r²SCAN+rVV10+SOC in our DFT code"}, "values": {"formation energy": -0.737}, "vCPU_hours": 0.17, "longest_run": "Our DFT code, r²SCAN+rVV10+SOC single point with band energies (10 atoms, 36 k-points, with a search for the band edges over many further k-points): 20 s on 16 vCPUs (AMD EPYC)"}, {"method": "r²SCAN, corrected for spin–orbit coupling", "program": "our DFT code", "structure_from": "r²SCAN", "spin_orbit_shift_from": {"formation energy": "r²SCAN+SOC in our DFT code"}, "values": {"formation energy": -0.771}, "vCPU_hours": 0.2, "longest_run": "Our DFT code, r²SCAN+SOC single point with band energies (10 atoms, 30 k-points, with a search for the band edges over many further k-points): 28 s on 16 vCPUs (Intel Xeon)"}], "hybrid functionals": [{"method": "B3LYP", "program": "our DFT code", "caution": "Some of these results are doubtful; see the notes after them.", "values": {"formation energy": -0.82}, "volume_above_measured_percent": 23.6, "vCPU_hours": 1.7, "longest_run": "Our DFT code, B3LYP relaxation (10 atoms, 3×3×3 k-mesh, 8 steps): 2.0 min on 16 vCPUs (Intel Xeon)"}, {"method": "HSE06", "program": "our DFT code", "values": {"formation energy": -0.764}, "volume_above_measured_percent": 9.7, "vCPU_hours": 1.2, "longest_run": "Our DFT code, HSE06 relaxation (10 atoms, 3×3×3 k-mesh, 7 steps): 96 s on 16 vCPUs (Intel Xeon)"}, {"method": "HSE06+D3", "program": "our DFT code", "values": {"formation energy": -0.707}, "volume_above_measured_percent": -6.2, "vCPU_hours": 1.3, "longest_run": "Our DFT code, HSE06+D3 relaxation (10 atoms, 3×3×3 k-mesh, 8 steps): 2.6 min on 16 vCPUs (Intel Xeon)"}, {"method": "HSEsol", "program": "our DFT code", "values": {"formation energy": -0.742}, "volume_above_measured_percent": -1.3, "vCPU_hours": 3.9, "longest_run": "Our DFT code, HSEsol relaxation (10 atoms, 3×3×3 k-mesh, 8 steps): 9.9 min on 16 vCPUs (Intel Xeon)"}, {"method": "PBE0", "program": "our DFT code", "values": {"formation energy": -0.774}, "volume_above_measured_percent": 9.6, "vCPU_hours": 2.3, "longest_run": "Our DFT code, PBE0 relaxation (10 atoms, 3×3×3 k-mesh, 7 steps): 5.0 min on 16 vCPUs (Intel Xeon)"}, {"method": "r²SCAN0", "program": "our DFT code", "values": {"formation energy": -0.836}, "volume_above_measured_percent": 4.9, "vCPU_hours": 1.9, "longest_run": "Our DFT code, r²SCAN0 relaxation (10 atoms, 3×3×3 k-mesh, 6 steps): 4.8 min on 16 vCPUs (Intel Xeon)"}, {"method": "r²SCANh", "program": "our DFT code", "values": {"formation energy": -0.808}, "volume_above_measured_percent": 4.1, "vCPU_hours": 0.98, "longest_run": "Our DFT code, r²SCANh relaxation (10 atoms, 3×3×3 k-mesh, 6 steps): 58 s on 16 vCPUs (AMD EPYC)"}, {"method": "HSE06, corrected for spin–orbit coupling", "program": "our DFT code", "structure_from": "HSE06", "spin_orbit_shift_from": {"formation energy": "r²SCAN+SOC in our DFT code"}, "values": {"formation energy": -0.748}, "vCPU_hours": 0.77, "longest_run": "Our DFT code, HSE06+SOC single point with band energies (10 atoms, 12 k-points, bands at 2 k-points): 73 s on 32 vCPUs (AMD EPYC)"}]}, "without_a_value": [{"methods": ["HSE06 in VASP"], "why": "It gave no result. The structure did not settle into a minimum in HSE06."}, {"methods": ["SCAN in VASP"], "why": "Our set-up doesn't run it."}, {"methods": ["r²SCAN-L in VASP"], "why": "Our set-up doesn't run it."}, {"methods": ["OFR2 in VASP"], "why": "Our set-up doesn't run it."}], "notes_on_the_results": {"notes_on_several_methods": [{"methods": ["BLYP", "revPBE", "RPBE", "B3LYP"], "note": "Its relaxation moved far from the starting structure, so its bonding may differ from the real crystal's."}]}}